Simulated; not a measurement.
{"formula": "Y2ScTe4", "space_group": "C2/m", "property": "relaxed structure and formation energy", "method": {"name": "r²SCAN+rVV10", "program": "dft", "known_error": "On compounds with a large volume per atom in our tests, it missed measured formation enthalpies by 0.06 eV per atom and volumes by 1.7% on average. Its competing phases and elements may have used any of our builds. Put on one zero, their energies agreed within 0.13 meV per atom in nine of ten, but about one magnetic run in fifty ended in another state."}, "notes": ["A learned potential took the relaxation's first steps, and DFT finished it. No distortion of lower symmetry was looked for, except any that an order of spins or orbitals brings, so the crystal may be unstable against one.", "The values with spin–orbit coupling rest on a further run, with no atom moved and the spins started along c. All the others leave it out.", "The hull is built from a list of measured and predicted phases of these elements, in the same method. Most of those were relaxed by a learned potential and then loosely by DFT, which in a few left the potential's cell as it was.", "In our tests the cohesive energies of 22 transition metals missed by 0.4 eV per atom on average, and a compound carries its elements' errors in proportion.", "The states at the Fermi level are averaged over about 0.1 eV.", "A label such as Te1 counts that element's sites, in the structure's order.", "The formation energy is relative to hcp Y (ferromagnetic in r²SCAN+rVV10, unlike the real metal; the moments lower that metal by about 40 meV per Y atom), hcp Sc (ferromagnetic in r²SCAN+rVV10, unlike the real metal; the moments lower that metal by about 40 meV per Sc atom) and trigonal Te.", "Our list of phases has no other structure of this formula, so none was compared."], "caution": "Some of these results are doubtful; see the notes after them.", "values": {"formation_energy_eV_per_atom": -1.585, "energy_above_hull_meV_per_atom": 23, "cohesive_energy_eV_per_atom": 4.86, "band_gap_eV": 0.0, "states_at_fermi_level_per_eV_per_atom": 0.24, "unenhanced_sommerfeld_coefficient_mJ_per_K2_per_mol_of_atoms": 0.56, "density_g_per_cm3": 5.5, "volume_Å3_per_atom": 31.6, "magnetic_order": "antiferromagnetic", "kind_of_order_is_decided_in_this_method": true, "net_moment_μB_per_formula_unit": 0.0, "formation_energy_with_spin_orbit_eV_per_atom": -1.575, "band_gap_with_spin_orbit_eV": 0.0, "states_at_fermi_level_with_spin_orbit_per_eV_per_atom": 0.24, "dimensions_of_bonding": 3, "is_polar": false, "nearest_neighbours_Å": {"Sc–Te": 2.92, "Y–Te": 3.03}, "neighbours": {"Y": "6 Te at 3.03 to 3.12 Å and 1 Sc at 3.55 Å [YTe₆ octahedron, angles 86 to 94°]", "Sc": "6 Te (2 at 2.92 and 4 at 2.98 Å) and 2 Y at 3.55 Å [ScTe₆ octahedron]", "Te1": "1 Sc at 2.92 Å and 3 Y (2 at 3.03 and 1 at 3.07 Å)", "Te2": "2 Sc at 2.98 Å and 3 Y (1 at 3.11 and 2 at 3.12 Å)"}, "lowest_mixture_of_other_formulas": [{"formula": "Y3Te4", "space_group": "C2/m", "share_of_atoms": 0.4, "formation_energy_eV_per_atom": -1.682, "structure_is_by_analogy": true}, {"formula": "Sc5Te6", "space_group": "P-3m1", "share_of_atoms": 0.314, "formation_energy_eV_per_atom": -1.443, "structure_is_by_analogy": true}, {"formula": "Y2Te3", "space_group": "Fddd", "share_of_atoms": 0.286, "formation_energy_eV_per_atom": -1.685, "structure_is_from": "the Materials Project"}], "energy_above_that_mixture_meV_per_atom": 23}, "structure": {"cell": {"a": 15.623, "b": 4.276, "c": 7.52, "beta": 118.29}, "sites": [["Y", "4i", 0.2581, 0, 0.2726], ["Sc", "2a", 0, 0, 0], ["Te", "4i", 0.1132, 0, 0.4401], ["Te", "4i", 0.3761, 0, 0.036]], "relaxed_in": "r²SCAN+rVV10", "before_relaxation": {"source": "a calculated one from the Alexandria database", "space_group": "C2/m", "cell": {"a": 15.805, "b": 4.28, "c": 7.535, "beta": 118.3}, "sites": [["Y", "4i", 0.257, 0, 0.2709], ["Sc", "2a", 0, 0, 0], ["Te", "4i", 0.1138, 0, 0.4399], ["Te", "4i", 0.3773, 0, 0.0386]]}}, "notes_on_the_results": {"notes": ["Through its 6 Te, Y shares a face with 1 Sc, edges with 6 Y, and corners with 6 Sc. Through its 6 Te, Sc shares faces with 2 Y, edges with 2 Sc, and corners with 12 Y.", "The relaxed crystal is itself among the listed phases, one from Alexandria.", "DFT often gives a metal weak moments that the real one lacks, so this one's may not be real.", "It has no gap, as the valence and conduction bands overlap, by at least 0.27 eV.", "With spin–orbit coupling it has no gap, as the valence and conduction bands overlap by at least 0.29 eV. Without it there is none, as they overlap by at least 0.27 eV. The two overlaps come from different k-points, so a change in them needn't all be the coupling's."]}, "run_times": {"relaxation_and_ground_state": ["The learned potential PET-MAD, first guess at the structure, which DFT may not use (7 atoms): 11 s on 4 vCPUs (AMD EPYC).", "r²SCAN+rVV10 single point, 2 runs (7 atoms): 11 s (144 k-points, light settings) and 15 s (48 k-points, spin-polarised) on 4 vCPUs (AMD EPYC).", "r²SCAN+rVV10 single point, 13 runs (spin-polarised): from 8 s (7 atoms, 192 k-points, light settings) to 54 s (14 atoms, 240 k-points) on 16 vCPUs (AMD EPYC), summing to 6.1 min.", "r²SCAN+rVV10 relaxation, 2 runs (spin-polarised, 5 steps): 31 s (7 atoms, 200 k-points) and 51 s (14 atoms, 100 k-points) on 16 vCPUs (AMD EPYC).", "r²SCAN+rVV10 single point with band energies, 3 runs (14 atoms, 240 k-points, spin-polarised): from 45 s (bands at 15 k-points) to 84 s (bands at 178 k-points) on 16 vCPUs (AMD EPYC), summing to 3.1 min.", "r²SCAN+rVV10 single point with density of states (14 atoms, 54 k-points, 432-point k-mesh for the density of states, spin-polarised): 33 s on 16 vCPUs (AMD EPYC).", "r²SCAN+rVV10+SOC single point with density of states (14 atoms, 54 k-points, 432-point k-mesh for the density of states): 13 min on 16 vCPUs (AMD EPYC).", "r²SCAN+rVV10+SOC single point with band energies (14 atoms, 54 k-points, bands at 12 k-points): 4.2 min on 16 vCPUs (AMD EPYC).", "Together these used 7.6 vCPU-hours."]}}